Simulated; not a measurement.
{"formula": "Ir2B3", "space_group": "P6_3/mmc", "property": "core-level shift in X-ray photoemission", "of": {"line": "Ir 4f", "reference": "iridium, in space group 225"}, "method": {"name": "r²SCAN without spin–orbit coupling, with a core electron lifted to the Fermi level on one atom in a supercell of 90 atoms, and the valence electrons relaxed (ΔSCF). Our own script subtracts the reference crystal's result", "program": "VASP 6.6.1", "known_error": "In our tests on 43 lines of metals it missed the measured shifts by 0.3 eV on average, and Pd's and Pt's in intermetallics were about 0.6 too high."}, "notes": ["A positive shift is a higher binding energy than the reference's. The initial-state part is from the level's depth in the ground state, and the screening part is positive where the hole is screened less well than in the reference. Satellites, vibrations and surfaces are left out.", "The level's depth is from the crystal's own cell, and the screening part from two runs of the supercell with the same settings, with the hole and without. There the hole's atom is a species of its own, and the others may have softer PAW files.", "The reference was calculated at its measured structure."], "structure": {"cell": {"a": 3.111, "c": 12.115}, "sites": [["Ir", "4f", "1/3", "2/3", 0.6389], ["B", "2c", "1/3", "2/3", 0.25], ["B", "4f", "1/3", "2/3", 0.0392]], "relaxed_in": "r²SCAN", "starting_structure": "a calculated one from the Alexandria database"}, "values": {"binding_energy_from_the_fermi_level_eV": 61.33, "binding_energy_shift_eV": 0.53, "initial_state_part_eV": 0.22, "screening_part_eV": 0.31, "counted_from": "the Fermi level", "reference_counted_from": "the Fermi level"}, "ground_state": {"method": "r²SCAN", "program": "our DFT code", "energy_above_hull_meV_per_atom": 64, "magnetic_order": "none"}, "run_times": {"this_property": ["VASP, r²SCAN ground state with its core levels, 2 runs: 13 s (1 atom, 24×24×24 k-mesh) and 51 s (10 atoms, 1,024 k-points) on 16 vCPUs (AMD EPYC).", "VASP, r²SCAN ΔSCF core-level binding energy from a ground state and a core-hole run, 2 runs: 4.0 min (27 atoms, 4×4×4 k-mesh) and 17 min (90 atoms, 48 k-points) on 16 vCPUs.", "Together these used 5.9 vCPU-hours.", "Its runs, timed or not, include those on its reference."]}}